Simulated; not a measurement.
{"formula": "CuMg4Al9Si9O36", "space_group": "P2", "property": "spin–orbit splittings at the band edges", "method": {"name": "r²SCAN with spin–orbit coupling", "program": "dft", "known_error": "In our tests on 11 semiconductors with no atom heavier than tellurium, r²SCAN's split-off energies were typically 5% under the measured ones (in Carrier and Wei, arXiv:cond-mat/0403409), while its gaps are usually too narrow, and its spin splittings have had only one test against measurement (Sakano et al., arXiv:1205.3005)."}, "notes": ["The bands, and so the gap, were made self-consistent with spin–orbit coupling, with no atom moved.", "Coordinates of k are in the reciprocal axes of the conventional cell.", "The remaining notes are on the crystal's structure and ground state.", "r²SCAN binds monovalent Cu in oxides too weakly against divalent Cu and the metal, by about 0.1 eV for each Cu atom in our test against measurement. So it makes Cu₂O unstable against CuO and Cu, though the real one is stable.", "r²SCAN puts Cu's and Ag's filled d levels too high, so such a compound's gap is typically 0.8 to 1.5 eV too narrow, and can close."], "structure": {"cell": {"a": 9.725, "b": 9.417, "c": 9.75, "beta": 119.55}, "sites": [["Cu", "1a", 0, -0.0159, 0], ["Mg", "2e", 0.3398, 0.7351, 0.6769], ["Mg", "2e", 0.3415, 0.2375, 0.6793], ["Al", "1b", 0, 0.2357, 0.5], ["Al", "1b", 0, 0.7375, 0.5], ["Al", "1c", 0.5, 0.2387, 0], ["Al", "1d", 0.5, 0.2413, 0.5], ["Al", "1d", 0.5, 0.7332, 0.5], ["Al", "2e", 0.2576, 0.4868, 0.8923], ["Al", "2e", 0.3541, 0.9868, 0.1014], ["Si", "1c", 0.5, 0.7355, 0], ["Si", "2e", 0.0959, 0.9864, 0.7279], ["Si", "2e", 0.1158, 0.4883, 0.3866], ["Si", "2e", 0.2743, 0.9856, 0.392], ["Si", "2e", 0.3728, 0.4872, 0.2681], ["O", "2e", 0.0598, 0.4968, 0.7551], ["O", "2e", 0.0931, 0.9838, 0.3504], ["O", "2e", 0.1371, 0.1272, 0.6579], ["O", "2e", 0.1389, 0.8449, 0.6594], ["O", "2e", 0.1425, 0.3437, 0.4909], ["O", "2e", 0.147, 0.629, 0.4988], ["O", "2e", 0.1678, 0.9865, 0.9191], ["O", "2e", 0.2466, 0.4893, 0.3311], ["O", "2e", 0.2824, 0.9781, 0.2326], ["O", "2e", 0.2915, 0.4879, 0.0831], ["O", "2e", 0.3469, 0.3421, 0.8592], ["O", "2e", 0.3532, 0.1288, 0.4934], ["O", "2e", 0.354, 0.6404, 0.8721], ["O", "2e", 0.3576, 0.8469, 0.502], ["O", "2e", 0.4673, 0.834, 0.1182], ["O", "2e", 0.4765, 0.1297, 0.1331], ["O", "2e", 0.4838, 0.3471, 0.3462], ["O", "2e", 0.4842, 0.6281, 0.3453]], "relaxed_in": "r²SCAN", "starting_structure": "a calculated one from the Materials Project"}, "values": {"r²SCAN_gap_without_the_coupling_eV": 2.61, "r²SCAN_gap_with_the_coupling_eV": 2.58, "valence_top_at": "zone-boundary point k = (0, 0.5, 0.5)", "conduction_bottom_at": "Γ", "valence_spin_splitting_meV": 0, "valence_spin_splitting_coefficient_α_eV_Å": "under 0.05", "conduction_spin_splitting_meV": 0, "conduction_spin_splitting_coefficient_α_eV_Å": "under 0.05"}, "ground_state": {"method": "r²SCAN", "program": "dft", "energy_above_hull_meV_per_atom": 36, "magnetic_order": "none"}, "notes_on_the_results": {"notes": ["Without the coupling, neither edge is a threefold level that lies clear of the other bands, so no split-off energy is given.", "Spins at the valence edge: the band's two branches lie within 1 meV of each other. Near the zone-boundary point k = (0, 0.5, 0.5) they have no splitting that is linear in k, or one with a coefficient under 0.05 eV Å.", "Spins at the conduction edge: the band's two branches lie within 1 meV of each other. Near Γ they have no splitting that is linear in k, or one with a coefficient under 0.05 eV Å."]}, "run_times": {"this_property": ["r²SCAN+SOC single point with band energies (59 atoms, 16 k-points, with a search for the band edges over many further k-points): 5.9 min on 16 vCPUs (AMD EPYC)."]}}